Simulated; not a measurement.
{"property": "adsorption energy", "adsorbate": "HfCp(NMe2)3", "adsorbate_name": "(cyclopentadienyl)tris(dimethylamido)hafnium", "adsorbate_formula": "C11H23HfN3", "surface": "a free sheet of graphene", "series": ["Adsorption of compounds of Hf on a free sheet of graphene, changing the ligands", "Adsorption of HfCp(NMe2)3 on layered materials, changing the material"], "definition": "The energy of the slab with one adsorbate, less those of the relaxed clean slab and the free adsorbate, so that a negative one means binding. It has no zero-point, thermal or spin–orbit term.", "method": "Plane-wave PAW DFT, with a dipole correction and Gaussian smearing of 0.2 eV, extrapolated to none. r²SCAN+rVV10 relaxed the slabs at a cutoff of 570 eV with a shifted 3×3 mesh. rev-vdW-DF2 and RPBE-D3 are self-consistent single points on those structures, at 510 eV. D3 is the dftd3 library's, with zero damping for RPBE. The free adsorbate is in a box, at Γ with 0.01 eV of smearing, relaxed from a conformer that the learned potential OrbMol chose. The DFT code's cutoffs are the middle of a smooth edge, and its single points have its search for lower electronic states. The slab's runs have no spin.", "slab": "The sheet has the bulk crystal's lattice, and one atom is held so that it can't drift. Its cell has 50 C, and one adsorbate on one side, which is 0.77 per nm².", "search": "The learned potential PET-MAD with D3 and another learned potential proposed poses from 240 starts and 48 further moves. DFT took a few steps in 14 trials, and went on to relax 4. The search was for the whole molecule, and didn't look for its reactions, whose products may lie much lower. A further search with PET-MAD, from 80 more starts, let the molecule's ligands slip on its metal, and DFT's trials include its best whole poses. Starts were put in contact, so a barrier may lie between the gas and a structure here.", "known_errors": "Against 9 measured energies of hydrocarbons, N₂ and CO on graphite or graphene, r²SCAN+rVV10 passed our check. It missed them by 0.01 eV on average (3% of their mean), and changes between like cases by 0.02 eV (7%). The other methods' errors in the energies were 6% in rev-vdW-DF2 and 6% in RPBE-D3. None of those adsorbates had Hf, so this case counts as unchecked. In 76 adsorptions of molecules on silicon and, less often, its oxide and nitride, mostly weak ones, the mean differences from our values corrected to CCSD(T) were 8% (0.05 eV) for r²SCAN+rVV10, 10% for rev-vdW-DF2, 12% for ωB97M-V, 15% for RPBE-D3 and 17% for HSE06-D3. In 70 random cases, two searches that were at least as thorough as this one differed by over 0.05 eV in five (by up to 1.2 eV, or about 50%), and in a sixth only one of them found a minimum with the molecule whole. So a lower structure is missed in a few per cent or more. In 25 cases, 1.3 to 2 times the area moved the energy by 0.02 eV on average (1%), and 0.19 at most. In 27 cases on nine crystalline faces, a slab half as thick again moved it by 0.01 eV on average (1%) and 0.08 at most, but on rutile TiO₂(110) the thickness moved it by up to 0.3 eV (12%).", "adsorption_energy_eV": {"r²SCAN+rVV10": -0.69, "rev-vdW-DF2": -0.64, "RPBE-D3": -0.68}, "agreement": "The 3 functionals agree on the sign. They span 0.05 eV, or 7% of r²SCAN+rVV10's value.", "log10_of_the_desorption_rate_per_s": {"about": "Only an estimate, which takes the binding energy for the barrier. Its prefactor of 1e16 per second is assumed, and could be off by two or three powers of ten. Each 0.1 eV of error in the energy is about another, and r²SCAN+rVV10 mostly binds too strongly, so the true rate is probably higher, and may lie outside the range. A reaction may come first.", "150 °C": {"r²SCAN+rVV10": 8, "range_over_the_functionals": [8, 8]}, "300 °C": {"r²SCAN+rVV10": 10, "range_over_the_functionals": [10, 10]}}, "in_r²SCAN+rVV10": {"geometry": {"about": "A bond here is a distance within 0.4 Å of the sum of two covalent radii, or 0.3 Å with H.", "binding": "No atom of it is within bonding distance of the surface, and it has no ordinary hydrogen bond.", "pair_that_comes_nearest_to_a_bond_ang": {"adsorbate H to surface C": 2.65}, "height_of_its_lowest_C_over_the_outermost_C_ang": 3.32, "its_most_changed_bonds_free_and_adsorbed_ang": {"Hf–C": [[2.559, 2.509], [2.535, 2.486], [2.537, 2.55], [2.512, 2.505]], "Hf–N": [[2.036, 2.06], [2.042, 2.06], [2.047, 2.045]]}, "largest_move_in_the_slab_but_for_H_ang": {"C": 0.03}, "shortest_distance_to_its_periodic_images_ang": 4.8}, "parts_of_the_energy_eV": {"straining_the_slab": 0.0, "straining_the_adsorbate": 0.12, "between_its_periodic_images_without_the_slab": -0.02, "joining_the_two_in_those_shapes": -0.79}, "rVV10's_term_within_the_whole_eV": -0.58, "bader_charges_e": {"net_on_the_adsorbate's_atoms": 0.01}, "dipole_of_the_free_adsorbate_debye": 0.21, "work_function_clean_and_covered_eV": [4.27, 4.14], "other_relaxed_structures": [{"binding": "No atom of it is within bonding distance of the surface, and it has no ordinary hydrogen bond.", "energy_from_the_same_zero_eV": -0.63}], "structure": {"about": "In Å, from the slab's nearest atom, with z along the outward normal.", "cell_ang": [[12.274, 0.0, 0.0], [-6.137, 10.629, 0.0], [0.0, 0.0, 24.0]], "adsorbate": ["Hf 2.54 -0.19 4.38", "C 0.19 0.35 3.53", "C 0.08 -0.13 4.86", "C 0.70 0.80 5.72", "C 1.21 1.85 4.93", "C 0.89 1.58 3.57", "H -0.17 -0.13 2.64", "H -0.39 -1.06 5.16", "H 0.78 0.71 6.79", "H 1.75 2.71 5.29", "H 1.15 2.19 2.72", "C 3.50 -3.00 3.76", "N 2.34 -2.12 3.68", "C 1.18 -2.92 3.34", "H 3.30 -3.86 4.41", "H 3.78 -3.40 2.77", "H 4.37 -2.48 4.18", "H 0.31 -2.30 3.11", "H 1.37 -3.55 2.46", "H 0.91 -3.60 4.16", "C 4.27 0.28 6.89", "N 3.46 -0.66 6.14", "C 3.02 -1.74 6.99", "H 4.61 1.10 6.25", "H 3.72 0.73 7.73", "H 5.16 -0.21 7.32", "H 2.42 -1.39 7.84", "H 2.40 -2.45 6.42", "H 3.87 -2.30 7.41", "C 4.24 2.37 3.46", "N 4.07 0.94 3.59", "C 5.37 0.28 3.48", "H 4.80 2.62 2.55", "H 3.28 2.88 3.42", "H 4.81 2.79 4.31", "H 5.27 -0.80 3.43", "H 6.02 0.52 4.33", "H 5.89 0.60 2.57"], "nearest_atoms_of_the_slab": ["C 0.00 0.00 0.00", "C 1.23 2.13 0.00", "C 2.46 -4.25 0.02", "C 2.46 -2.83 0.01", "C 4.91 0.00 0.02", "C 4.91 1.42 0.01", "C 3.68 2.13 0.01", "C 1.23 -4.96 0.01", "C 1.23 -2.13 0.00", "C 6.14 -0.71 0.02", "C -1.23 -0.71 0.01", "C 0.00 -4.25 0.01", "C 0.00 -2.83 0.00", "C 6.14 2.13 0.02", "C 3.68 3.54 0.01", "C 7.36 0.00 0.03", "C 6.14 3.54 0.02", "C 4.91 4.25 0.02", "C 4.91 -2.83 0.03", "C 1.23 3.54 0.02", "C 3.68 -2.12 0.02", "C 1.23 -0.71 0.00", "C 7.36 1.42 0.02", "C 0.00 1.42 0.01", "C 4.91 -4.25 0.03", "C 2.46 1.42 0.01", "C 3.68 -4.96 0.03", "C -1.23 -2.13 0.02"]}}, "orbital_levels_from_the_vacuum_eV": {"about": "An empty level within 1.2 eV of the vacuum is left out.", "r²SCAN+rVV10": {"free_adsorbate": {"highest_filled": -4.55}}}, "runs_below": "They are those on the slab with its adsorbate, and any that ran out of memory. The references' had like inputs, and are left out with their warnings. The first steps were stopped after six on purpose, which the DFT code can call a failure.", "run_times": ["run in the DFT code that needed more memory: 83 s on 8 vCPUs (AMD EPYC).", "relaxations with a learned potential, and not DFT (88 atoms): 34 s on one shared H100.", "search for poses with the learned potential PET-MAD-S 1.6.0 and D3, 2 runs (88 atoms): 1,368 to 1,562 s each on 16 vCPUs (AMD EPYC, Intel Xeon).", "r²SCAN+rVV10 first steps from several poses in the DFT code, 4 runs (88 atoms): 354 to 795 s each on 8 vCPUs (AMD EPYC).", "r²SCAN+rVV10 relaxation, 5 runs (88 atoms): 354 to 764 s each on 8 vCPUs (AMD EPYC, Intel Xeon).", "r²SCAN+rVV10 single point, 4 runs (88 atoms): 102 to 256 s each on 8 vCPUs (AMD EPYC, Intel Xeon).", "rev-vdW-DF2 and RPBE single points (88 atoms): 106 s on 8 vCPUs (AMD EPYC)."]}